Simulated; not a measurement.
{"formula": "CsNbF6", "space_group": "R-3", "property": "band gap under pressure", "method": {"name": "r²SCAN, from cells of slightly less and more volume with the shape and atoms relaxed, at 0 K", "program": "dft", "known_error": "In our tests of r²SCAN on nine mostly stiff crystals without moments, the gap's dE/d ln V was on average 1.0 eV from the measured one and its dE/dP 7 meV per GPa, though a soft crystal's error per GPa can be many times that."}, "notes": ["The remaining notes are on the crystal's structure and ground state.", "The gap of a halide in r²SCAN is typically 25 to 35% too narrow, by our tests."], "caution": "Some of these results are doubtful; see the notes after them.", "values": {"gap_slope_with_pressure_meV_per_GPa": -7.9, "gap_slope_with_log_volume_eV": 0.11, "least_direct_gap_slope_with_log_volume_eV": 0.26, "hydrostatic_bulk_modulus_GPa": 14.0}, "structure": {"cell": {"a": 7.869, "c": 8.106}, "sites": [["Cs", "3a", 0, 0, 0], ["Nb", "3b", 0, 0, 0.5], ["F", "18f", 0.0502, 0.2162, 0.6381]], "relaxed_in": "r²SCAN", "starting_structure": "a measured one from the Crystallography Open Database"}, "ground_state": {"method": "r²SCAN", "program": "dft", "energy_above_hull_meV_per_atom": 0, "band_gap_eV": 6.21, "magnetic_order": "none"}, "notes_on_the_results": {"notes": ["With 2% less and more volume (steps of 0.02 in ln V), and the shape and atoms relaxed, the pressure changes by +0.30 and −0.26 GPa, which is a bulk modulus of 14.0 GPa. Each 1% of volume changes a by 0.31% and c by 0.37%.", "The r²SCAN gap changes by −4 meV when squeezed and by 0 meV when stretched, so dE/d ln V is 0.11 eV and dE/dP is −7.9 meV per GPa. The two sides differ, so that slope is rough.", "The least direct gap changes by −5 meV when squeezed and by +5 meV when stretched, so its dE/d ln V is 0.26 eV and its dE/dP is −18.5 meV per GPa.", "A slope of under 1 eV in the volume is within the method's error, so even its sign is unsure."]}, "run_times": {"this_property": ["r²SCAN relaxation in a fixed cell, 7 runs (8 atoms, 275 k-points): from 6 s (1 step) to 10 s (4 steps) on 16 vCPUs (AMD EPYC), summing to 54 s.", "r²SCAN single point with band energies, 3 runs (8 atoms, 81 k-points): from 6 s (bands at 28 k-points) to 7 s (bands at 29 k-points) on 4 vCPUs (AMD EPYC), summing to 19 s.", "Together these used 16 vCPU-minutes."]}}